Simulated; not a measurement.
{"material": "amorphous SiO₂/largely crystalline HfO₂ with an oxide layer of Nb, at 3.6×10¹⁴ cations/cm²", "family": "thinner and thicker dipole layers between amorphous silica and largely crystalline hafnia", "design": {"dopant": "Nb", "codopant": null, "share": 50, "cations": 4}, "added_cations_1e14_per_cm2": {"Nb": 3.63}, "method": "Learned potentials made this structure. NEP89 quenched the two films, and PET-MAD relaxed them, and then, with every mass set to 25 u, melted the middle of the stack at 5000 K, held it at 3200 K for 4.5 ps, cooled it to 1400 K in 9 ps and then to 100 K, and relaxed it. r²SCAN at 500 eV (PAW, Γ point, dipole correction) then relaxed it for up to 12 steps, towards 0.12 eV/Å. Atoms tagged 0 stayed where the potentials put them, and those tagged 2 moved as one body. The undoped stacks' and crystalline oxides' values were calculated beforehand in the DFT code, with the same PAW files. A threshold shift is the vacuum step of a blank, which is the same stack with a layer of HfO₂, less this stack's. The blank's layer has as many cations as this one. What HSE06 adds to the blank is taken from a blank with eight. No cell was tested for whether bonds still join the silica to the hafnia.", "check_against_measurements": "At this dose the method failed its check. With La, Al and Y, mean shifts from the blank were 0.165 V off, where predicting no shift gives 0.166, though the three came out in the measured order. From the stack with no layer, which wasn't the check's zero, they were 0.05 V off. The measured values were interpolated or scaled from other doses, and the other elements and quantities are unchecked at this one. No measured shift was compared for Nb.", "limits": "There is no silicon channel, gate metal or fixed charge, and the layer was put at the interface by hand. The potentials have no explicit long-range electrostatics. PET-MAD's energies favour large dipoles more than r²SCAN's do, so it probably exaggerates differences between layers. The slab's free faces can set its gap. The melt's height is fixed by an assumed volume for each oxide, which the added thickness mostly repeats.", "note": "This is one small glass. Its step scatters from glass to glass by 0.6 to 1.2 V, depending on the layer, so only the mean of many is a prediction. A state's shares are as the DFT code divides it among the atoms, and another division would give other shares.", "zero_of_the_shifts": "The blank only adds HfO₂ to HfO₂, which should shift nothing, yet its vacuum step lies 0.21 ± 0.05 V from that of the stack with no layer, for an unknown cause. So the zero of these shifts is unsure by about that much, and those from the blank were mostly more negative than the measured ones.", "threshold_shift_of_all_cells_V": {"mean": -0.245, "standard_error": 0.067, "cells": 128, "mean_from_the_stack_with_no_layer": -0.032}, "r2SCAN": {"vacuum_step_hafnia_less_silica_eV": -0.111, "slab_gap_eV": 2.21, "highest_filled_state_shares": {"O": 0.96, "Si": 0.0, "Hf": 0.04, "Nb": 0.0}, "lowest_empty_state_shares": {"O": 0.32, "Si": 0.0, "Hf": 0.04, "Nb": 0.64}, "threshold_shift_V": -1.16, "largest_force_left_eV_per_angstrom": 1.525, "dopants": {"Nb": {"effective_coordination_number": 4.28, "oxygen_bond_angstrom": 1.907, "share_of_its_oxygens_on_Si": 0.21, "share_of_its_oxygens_on_Hf": 0.84}}, "Si_O_Si_bridges": 41, "oxygens_on_one_Si": 14, "O_O_bonds": 0}, "structure_from_the_learned_potentials": {"cell_angstrom": [10.5, 10.5, 28.0], "elements": "O O Si Si O O O O O Si O O O Si Si Si O O Si O Si O O Si O Si O Si O O O O O O O Si Si O Si O Si Si Si O O O Si Si O Si O O O O Si O O Si O O O O O O Si O O O O O Si O Hf O O O O Hf Hf Hf O O O O O Hf O Hf O Hf O O O O Hf Hf O O Hf O O O Hf Hf Hf O O O O Hf O O Hf O O Hf Hf O O O O O O O O Hf O Hf O O O O Hf O O O Hf Hf O Hf O O Hf O Nb O O Nb O O Nb O O O O O Nb O", "tags": "01011100010100111110101100111011011000000010000101000001101110110101001122121222111121212111222212121112122211222112112212211112111212212221121211111111111111", "positions_angstrom": [[4.548, 9.423, 6.096], [9.842, 3.561, 9.127], [1.286, 8.733, 8.705], [0.593, 2.62, 9.561], [4.289, 10.227, 12.294], [3.617, 1.777, 10.648], [8.358, 1.677, 8.266], [8.595, 7.397, 7.559], [8.01, 4.345, 7.371], [4.801, 5.508, 9.823], [7.079, 8.586, 5.606], [0.2, 1.494, 10.643], [4.397, 6.359, 8.483], [4.321, 5.8, 6.986], [7.689, 6.318, 11.023], [3.341, 1.016, 12.047], [9.912, 9.756, 11.87], [8.217, 2.143, 11.93], [8.969, 3.664, 17.261], [0.946, 1.65, 8.248], [9.37, 7.432, 8.952], [2.76, 8.645, 8.017], [5.948, 1.427, 9.511], [0.95, 4.528, 15.79], [8.089, 6.135, 5.38], [7.242, 4.876, 6.027], [7.949, 7.719, 11.826], [4.582, 2.324, 9.476], [9.908, 9.253, 14.799], [6.336, 0.711, 5.124], [6.142, 6.123, 10.528], [3.475, 5.682, 10.694], [6.229, 2.314, 7.163], [7.362, 10.203, 11.497], [2.615, 0.106, 15.375], [0.662, 1.818, 6.637], [0.393, 9.435, 6.03], [3.767, 2.085, 8.098], [6.037, 2.273, 5.566], [2.039, 2.406, 6.061], [8.977, 3.139, 7.835], [6.831, 1.205, 8.164], [0.668, 0.04, 11.179], [0.237, 0.528, 5.731], [6.647, 10.227, 7.543], [4.456, 2.57, 5.425], [3.451, 2.866, 6.68], [8.546, 9.121, 11.237], [1.895, 8.942, 5.588], [2.082, 4.99, 11.179], [9.952, 2.892, 6.552], [6.951, 3.549, 5.054], [3.434, 4.455, 6.963], [9.718, 8.455, 5.437], [8.378, 7.651, 5.972], [6.152, 1.886, 13.129], [1.611, 3.77, 10.185], [3.227, 8.516, 6.443], [8.011, 3.257, 14.442], [1.189, 6.252, 11.686], [1.832, 0.398, 12.229], [3.613, 6.975, 6.116], [3.522, 2.007, 13.277], [5.023, 3.894, 9.628], [6.135, 9.835, 6.046], [8.901, 8.827, 9.686], [0.512, 7.299, 8.882], [8.737, 6.224, 9.81], [0.296, 9.447, 7.643], [5.799, 5.492, 6.42], [7.385, 0.886, 12.588], [1.345, 9.583, 10.06], [1.44, 0.013, 21.416], [5.275, 8.768, 20.937], [6.743, 7.224, 19.159], [0.072, 0.017, 22.889], [7.725, 0.282, 14.081], [9.277, 1.763, 22.516], [1.44, 7.013, 21.415], [9.277, 8.762, 22.519], [8.746, 5.174, 17.727], [6.751, 10.426, 19.235], [3.676, 5.859, 14.565], [6.256, 8.624, 17.026], [5.32, 7.016, 22.895], [1.924, 6.455, 13.579], [8.132, 0.013, 22.944], [6.644, 1.692, 15.326], [2.552, 1.763, 21.132], [5.567, 3.922, 17.571], [1.264, 3.55, 19.306], [0.543, 5.629, 14.659], [0.073, 7.016, 22.89], [8.132, 3.514, 22.943], [4.024, 8.762, 22.52], [6.689, 7.014, 21.421], [2.5, 4.466, 12.666], [0.025, 5.269, 20.932], [0.761, 1.704, 18.588], [7.8, 1.764, 21.133], [2.424, 1.999, 17.59], [1.514, 8.498, 16.984], [3.696, 3.734, 14.144], [1.44, 3.514, 21.415], [2.337, 8.736, 18.77], [8.131, 7.012, 22.946], [5.32, 0.015, 22.894], [7.801, 5.264, 21.132], [5.224, 8.075, 14.068], [3.851, 0.991, 16.808], [7.803, 8.763, 21.133], [5.321, 3.515, 22.895], [4.024, 5.263, 22.521], [2.241, 8.371, 14.042], [1.54, 7.015, 19.331], [4.025, 1.762, 22.522], [3.95, 9.523, 14.078], [3.989, 4.511, 18.405], [0.026, 8.768, 20.932], [5.274, 5.268, 20.938], [5.164, 0.282, 15.279], [0.072, 3.515, 22.888], [2.88, 3.514, 22.943], [1.417, 10.467, 19.299], [10.211, 3.558, 16.252], [8.078, 9.197, 15.634], [5.591, 1.733, 17.624], [6.689, 0.012, 21.422], [3.967, 10.005, 18.136], [7.701, 0.553, 16.718], [6.744, 3.288, 19.168], [2.88, 0.013, 22.944], [5.709, 6.313, 14.701], [0.025, 1.768, 20.93], [2.553, 8.764, 21.129], [0.256, 0.542, 16.862], [9.276, 5.263, 22.517], [6.688, 3.514, 21.421], [5.274, 1.769, 20.937], [2.226, 5.196, 18.802], [2.105, 3.551, 15.253], [2.879, 7.013, 22.942], [7.701, 6.824, 17.383], [2.552, 5.264, 21.131], [7.344, 3.609, 12.856], [7.504, 3.086, 16.772], [7.526, 7.234, 15.247], [5.517, 8.673, 18.703], [8.896, 8.361, 17.199], [5.732, 4.635, 13.468], [7.338, 1.548, 18.477], [8.087, 5.135, 12.046], [1.451, 5.371, 17.052], [6.022, 5.655, 16.62], [4.038, 7.567, 18.668], [4.946, 3.039, 15.701], [0.912, 9.743, 15.779], [9.228, 2.417, 18.364]]}, "structure_after_r2SCAN": {"cell_angstrom": [10.5, 10.5, 28.0], "elements": "O O Si Si O O O O O Si O O O Si Si Si O O Si O Si O O Si O Si O Si O O O O O O O Si Si O Si O Si Si Si O O O Si Si O Si O O O O Si O O Si O O O O O O Si O O O O O Si O Hf O O O O Hf Hf Hf O O O O O Hf O Hf O Hf O O O O Hf Hf O O Hf O O O Hf Hf Hf O O O O Hf O O Hf O O Hf Hf O O O O O O O O Hf O Hf O O O O Hf O O O Hf Hf O Hf O O Hf O Nb O O Nb O O Nb O O O O O Nb O", "tags": "01011100010100111110101100111011011000000010000101000001101110110101001122121222111121212111222212121112122211222112112212211112111212212221121211111111111111", "positions_angstrom": [[4.548, 9.423, 6.096], [9.851, 3.519, 9.144], [1.286, 8.733, 8.705], [0.549, 2.513, 9.599], [4.099, 9.706, 12.26], [3.692, 1.506, 10.67], [8.358, 1.677, 8.266], [8.595, 7.397, 7.559], [8.01, 4.345, 7.371], [4.712, 5.467, 9.848], [7.079, 8.586, 5.606], [0.081, 1.35, 10.619], [4.397, 6.359, 8.483], [4.321, 5.8, 6.986], [7.611, 6.192, 11.053], [3.402, 0.652, 12.032], [9.988, 9.553, 11.934], [8.655, 1.978, 12.701], [8.879, 2.772, 17.359], [0.946, 1.65, 8.248], [9.346, 7.384, 8.984], [2.76, 8.645, 8.017], [5.968, 1.425, 9.51], [0.875, 3.66, 15.912], [8.089, 6.135, 5.38], [7.242, 4.876, 6.027], [7.885, 7.614, 11.847], [4.553, 2.248, 9.511], [9.835, 8.377, 14.904], [6.336, 0.711, 5.124], [6.064, 6.081, 10.524], [3.354, 5.599, 10.696], [6.229, 2.314, 7.163], [7.547, 10.224, 11.716], [2.494, -0.629, 15.527], [0.662, 1.818, 6.637], [0.393, 9.435, 6.03], [3.767, 2.085, 8.098], [6.037, 2.273, 5.566], [2.039, 2.406, 6.061], [8.977, 3.139, 7.835], [6.831, 1.205, 8.164], [0.646, -0.05, 11.209], [0.237, 0.528, 5.731], [6.647, 10.227, 7.543], [4.456, 2.57, 5.425], [3.451, 2.866, 6.68], [8.564, 9.007, 11.327], [1.895, 8.942, 5.588], [2.148, 4.689, 11.313], [9.952, 2.892, 6.552], [6.951, 3.549, 5.054], [3.434, 4.455, 6.963], [9.718, 8.455, 5.437], [8.378, 7.651, 5.972], [6.478, 1.645, 13.603], [1.656, 3.521, 10.27], [3.227, 8.516, 6.443], [8.313, 3.861, 14.765], [1.088, 5.716, 11.975], [1.806, 0.34, 12.248], [3.613, 6.975, 6.116], [3.825, 1.515, 13.301], [4.911, 3.836, 9.684], [6.135, 9.835, 6.046], [8.878, 8.767, 9.75], [0.512, 7.299, 8.882], [8.692, 6.172, 9.839], [0.296, 9.447, 7.643], [5.799, 5.492, 6.42], [7.722, 0.685, 13.016], [1.372, 9.556, 10.067], [1.287, -0.999, 21.602], [5.122, 7.755, 21.123], [6.645, 6.265, 19.333], [-0.082, -0.996, 23.075], [7.796, -0.246, 14.378], [9.124, 0.75, 22.702], [1.286, 6.001, 21.601], [9.124, 7.749, 22.705], [8.632, 4.273, 17.876], [6.584, 9.513, 19.425], [3.528, 5.216, 14.948], [6.061, 7.73, 17.252], [5.167, 6.004, 23.081], [1.846, 5.806, 13.851], [7.979, -1.0, 23.13], [6.388, 0.874, 15.573], [2.399, 0.751, 21.318], [5.51, 3.134, 17.707], [1.15, 2.545, 19.493], [0.497, 4.88, 14.887], [-0.081, 6.004, 23.075], [7.978, 2.501, 23.129], [3.871, 7.749, 22.706], [6.535, 6.001, 21.607], [2.754, 4.094, 12.719], [-0.129, 4.256, 21.118], [0.6, 0.722, 18.766], [7.647, 0.751, 21.318], [2.26, 1.04, 17.761], [1.485, 7.595, 17.082], [3.718, 3.166, 14.319], [1.286, 2.501, 21.601], [2.146, 7.728, 18.948], [7.978, 6.0, 23.132], [5.167, -0.997, 23.079], [7.648, 4.252, 21.318], [4.981, 7.464, 14.153], [3.694, -0.018, 17.125], [7.649, 7.75, 21.319], [5.167, 2.503, 23.081], [3.871, 4.25, 22.707], [2.072, 7.764, 14.197], [1.386, 6.007, 19.507], [3.872, 0.75, 22.708], [3.775, 8.947, 14.065], [3.896, 3.525, 18.564], [-0.128, 7.755, 21.118], [5.121, 4.256, 21.124], [4.974, -0.479, 15.417], [-0.082, 2.502, 23.073], [2.726, 2.502, 23.129], [1.241, 9.471, 19.471], [10.149, 2.65, 16.373], [8.096, 8.452, 15.86], [5.469, 0.89, 17.658], [6.536, -1.0, 21.607], [3.814, 9.041, 18.447], [7.521, -0.317, 16.946], [6.616, 2.322, 19.309], [2.727, -1.0, 23.13], [5.527, 5.787, 15.017], [-0.129, 0.756, 21.116], [2.4, 7.751, 21.315], [0.122, -0.438, 17.01], [9.123, 4.251, 22.703], [6.535, 2.501, 21.607], [5.12, 0.756, 21.123], [2.133, 4.187, 19.012], [2.026, 2.765, 15.226], [2.726, 6.0, 23.128], [7.639, 5.981, 17.561], [2.399, 4.251, 21.316], [7.546, 3.526, 13.306], [7.438, 2.267, 16.769], [7.384, 6.614, 15.437], [5.343, 7.664, 18.932], [8.814, 7.559, 17.422], [5.705, 4.208, 13.752], [7.187, 0.604, 18.654], [7.869, 4.945, 12.042], [1.376, 4.359, 17.263], [5.939, 4.918, 16.858], [3.868, 6.557, 18.836], [4.9, 2.416, 15.849], [0.866, 8.841, 15.87], [9.087, 1.504, 18.471]]}, "run_times": ["melt and quench of 2 cells with the learned potential PET-MAD, 64 runs (158 atoms): 1,985 to 5,702 s each on 4 vCPUs (AMD EPYC, Intel Xeon).", "r²SCAN relaxation, 128 runs (158 atoms): 85 to 743 s each on 16 vCPUs (AMD EPYC, Intel Xeon).", "HSE06 single point, 4 runs (158 atoms): 402 to 542 s each on 16 vCPUs (AMD EPYC)."]}